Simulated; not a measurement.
{"formula": "C17H15NNiO5S", "space_group": "P-1", "property": "effective masses", "method": {"name": "r²SCAN+rVV10 without spin–orbit coupling or phonons, as the bare bands' conductivity masses, averaged over each edge's carriers at 300 K", "program": "The DFT code and BoltzTraP2 26.3.1"}, "notes": ["A carrier's mass is the harmonic mean over directions.", "The distance to the next band is the least at one k-point, among the states within 0.1 eV of the edge.", "The moments are held in their order, which a real crystal may have lost at 300 K. Another order, even of nearly the same energy, can halve or double a heavy mass.", "Values are capped at 50 mₑ. A heavier mass is only rough, and the interpolation's noise can make it far too light.", "Coordinates of k are in the reciprocal axes of the conventional cell.", "The remaining notes are on the crystal's structure and ground state.", "Without a U, the gap in r²SCAN+rVV10 of a compound with moments on an open d shell can be several times too narrow.", "r²SCAN+rVV10 can choose the wrong magnetic order, or give one to a crystal that really has none."], "caution": "Some of these results are doubtful; see the notes after them.", "structure": {"cell": {"a": 8.46, "b": 9.79, "c": 10.606, "alpha": 72.25, "beta": 82.23, "gamma": 72.42}, "sites": [["N", "2i", 0.089, 0.1809, 0.3843], ["H", "2i", 0.0294, 0.6233, 0.5689], ["H", "2i", 0.0458, 0.9566, 0.6365], ["H", "2i", 0.0235, 0.6524, 0.8583], ["H", "2i", 0.0726, 0.9699, 0.905], ["H", "2i", 0.1215, 0.2321, 0.9687], ["H", "2i", 0.111, 0.0708, 0.2383], ["H", "2i", 0.1678, 0.9528, 0.3992], ["H", "2i", 0.2363, 0.2841, 0.444], ["H", "2i", 0.3056, 0.4777, 0.8898], ["H", "2i", 0.3182, 0.7761, 1.0077], ["H", "2i", 0.3184, 0.0878, 0.472], ["H", "2i", 0.3247, 0.209, 0.3095], ["H", "2i", 0.373, 0.9514, 0.222], ["H", "2i", 0.4363, 0.4166, 0.1063], ["H", "2i", 0.4012, 0.1852, 0.0549], ["Ni", "2i", 0.3814, 0.582, 0.5472], ["C", "2i", -0.0019, 0.3076, 0.9525], ["C", "2i", 0.0481, 0.7161, 0.5964], ["C", "2i", 0.0749, 0.662, 0.1675], ["C", "2i", 0.0845, 0.6271, 0.9495], ["C", "2i", 0.0802, 0.0539, 0.3445], ["C", "2i", 0.1947, 0.9878, 0.88], ["C", "2i", 0.2094, 0.1216, 0.7894], ["C", "2i", 0.2345, 0.5595, 0.1875], ["C", "2i", 0.2417, 0.5267, -0.0319], ["C", "2i", 0.2516, 0.1913, 0.4031], ["C", "2i", 0.3136, 0.493, 0.0874], ["C", "2i", 0.3331, 0.8781, 0.9368], ["C", "2i", 0.3293, 0.5256, 0.3065], ["C", "2i", 0.3678, 0.1424, 0.7519], ["C", "2i", 0.4017, 0.2795, 0.6557], ["C", "2i", 0.4899, 0.8996, 0.9007], ["C", "2i", 0.5063, 0.0297, 0.8079], ["O", "2i", 0.19, 0.7237, 0.608], ["O", "2i", 0.258, 0.5845, 0.3979], ["O", "2i", 0.31, 0.4054, 0.6626], ["O", "2i", 0.4733, 0.7428, 0.4233], ["O", "2i", 0.4761, 0.442, 0.3092], ["S", "2i", 0.0274, 0.2484, 0.7106]], "relaxed_in": "r²SCAN+rVV10", "starting_structure": "a measured one from the Crystallography Open Database"}, "values": {"electron_mass_mₑ": "over 50", "electron_masses_by_direction_mₑ": {"along a": "over 50", "at 10° from the normal to the ab plane": "over 50", "at 6° from the normal to the ac plane": "over 50"}, "electron_density_of_states_mass_mₑ": 18, "effective_density_of_conduction_states_at_300_K_per_cm3": 1.9e+21, "conduction_bottom_at": "Γ", "distance_to_the_next_conduction_band_of_its_spin_eV": 1.01, "hole_mass_mₑ": "over 50", "hole_masses_by_direction_mₑ": {"at 4° from c": "over 50", "at 4° from a": "over 50", "normal to the ac plane": "over 50"}, "hole_density_of_states_mass_mₑ": 15, "effective_density_of_valence_states_at_300_K_per_cm3": 1.5e+21, "valence_top_at": "Γ", "distance_to_the_next_valence_band_of_its_spin_eV": 0.12}, "ground_state": {"method": "r²SCAN+rVV10", "program": "dft", "energy_above_hull_meV_per_atom": 205, "magnetic_order": "antiferromagnetic"}, "notes_on_the_results": {"notes": ["Electrons, whose edge lies at Γ: 180 mₑ along a, 3700 at 10° from the normal to the ab plane and 9200 at 6° from the normal to the ac plane, with a harmonic mean of 510. Their density-of-states mass, with all bands and valleys, is 18.1 mₑ. At the edge's own wavevector, the next band of its spin lies 1.04 eV higher. Among the states within 0.1 eV of the edge, that vertical distance falls to about 1.01 eV.", "Holes, whose edge lies at Γ: 120 mₑ at 4° from c, 140 at 4° from a and 860 normal to the ac plane, with a harmonic mean of 180. Their density-of-states mass, with all bands and valleys, is 15.5 mₑ. At the edge's own wavevector, the next band of its spin lies 0.22 eV lower. Among the states within 0.1 eV of the edge, that vertical distance falls to about 0.12 eV.", "HSE06 puts the valence top at zone-boundary point k = (0.5, 0.5, 0.5), so the holes' masses may differ from these.", "The gap of these bands, 1.90 eV, is well under HSE06's, 3.45, but HSE06 can overstate the gaps of such compounds, so either may be the nearer.", "The remaining notes are on the crystal's structure and ground state.", "Its volume ends 8% smaller and its cell's b ends 7% shorter than in the measured structure from which it began. The calculation leaves out thermal and zero-point expansion."], "on_the_method": {"known_error": "We have no test on magnets or on bands as narrow as its electrons' and holes', whose masses depend strongly on the functional, and whose real carriers often hop as small polarons."}}, "run_times": {"this_property": ["r²SCAN+rVV10 single point with band energies, 4 runs (80 atoms, 60 k-points, spin-polarised): from 94 s (bands at 28 k-points) to 6.2 min (bands at 320 k-points) on 16 vCPUs (AMD EPYC), summing to 15 min.", "BoltzTraP2, band interpolation and Boltzmann transport (80 atoms, 10 bands, 38 irreducible k-points): 3 s on 4 vCPUs (AMD EPYC).", "Together these used 3.9 vCPU-hours."]}}